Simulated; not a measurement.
{"property": "core-level binding energies and their shifts (XPS)", "surface": "bare Ir(111)", "species": "What this step leaves on the surface.", "step": "Further dissociation, on bare Ir(111): first SiMe₃(NMe₂) dissociates at its bond to NMe₂; and in this step the fragment gives Me to the face", "equation": "SiMe₃* → SiMe₂* + Me*", "notation": "A star marks what is bound to the surface. Me is methyl and NMe₂ is dimethylamido.", "molecules": ["SiMe₃(NMe₂), (dimethylamino)trimethylsilane (DMATMS)"], "series": ["Core levels after a step on several surfaces: first SiMe₃(NMe₂) dissociates at its bond to NMe₂; and in this step the fragment gives Me to the face, changing the surface"], "slab": "The slab was cut from the bulk crystal, with 4 atomic layers. The lowest 2 are held at the bulk's places. Here its cell has 64 Ir, Si, 5 C, 15 H and N in all, on 1.02 nm², which makes 0.98 of the added species per nm².", "definition": "A binding energy is the energy that takes one electron out of that atom's core shell, with the other electrons relaxed and the nuclei held, as in the main line of an X-ray photoelectron spectrum (XPS). It counts from the Fermi level. For a shift from a gas, the clean face's work function is added. A shift is this line less the other, so that a positive one is a higher binding energy. Its initial-state part is the change in the depth of the shell's Kohn–Sham level without a hole, and its final-state part is the rest, which is negative where the hole is better screened. Satellites, multiplets and vibrations are left out.", "method": "Plane-wave PAW DFT in VASP 6.6.1, in r²SCAN, RPBE and PBEsol, all on that one structure, with a cutoff of 450 eV, real-space projectors, Gaussian smearing of 0.15 eV, a shifted 3×3 mesh, and the Coulomb kernel cut off across the vacuum. The PAW files are Ir, Si_GW, C, H and N_GW. Each energy is the difference of two self-consistent total energies, with and without the hole (ΔSCF). The hole is spherical and has no spin, and the rest of the core is frozen. The runs have no spin. The electron goes to the Fermi level. Our own classical correction, for a charge and its mirror image with the calculated dipole, takes out the repulsion of the hole's periodic images. Charges are Bader's, from critic2, and count the hole's own. They're only a rough guide to a shift, since a hole makes its atom's basin swell, and the border between two atoms of one element moves easily. So a species' gain of Bader electrons overstates what the hole draws from the slab, most of all where its atom is bonded to the surface. A bond here is a distance within about 0.4 Å of the sum of two covalent radii. For H that is 0.3 Å, so a line's fragment may be named without an H that bridges to the surface.", "scale": "The calculation gives only differences, so each functional is made to match one measured line of each element, which no shift depends on: Si 2p3/2 at 107.1 eV in SiH4 gas (our estimate from the 107.3 eV that Ozaki et al., 2016 give for Si 2p, which we take for the doublet's centre); N 1s at 405.52 eV in NH3 gas (as given by Jana and Herbert, 2023); C 1s at 290.84 eV in CH4 gas (as given by Wang and Chong, 2025); Ir 4f7/2 at 60.8 eV from the Fermi level in iridium (as given by the X-Ray Data Booklet).", "known_errors": "Our lab check was on faces of metals, clean and with atoms or small molecules. r²SCAN missed 19 measured shifts of the substrate's own top atoms by 0.07 eV on average, or 20% of their mean size (RPBE by 0.06 eV and PBEsol by 0.06 eV), and by 0.1 at most, and had the right sign in 15 of the 15 of 0.2 eV or more. It missed 34 binding energies by 0.20 eV on average, or 0.05% (RPBE by 0.26 eV and PBEsol by 0.27 eV), and by 0.7 at most. In a change of those from one species or surface to another it missed by 0.29 eV, or 23% of the changes' mean size. That met our own marks. It had no case like this one, with such a species on this sort of substrate, so these values' errors may be larger. On the molecules by which we chose the PAW files, r²SCAN's shifts differed on average from those of all-electron PySCF, whose whole core relaxes, by 0.18 eV for Si (7%; 6 molecules; 0.11 eV in the final-state part alone), 0.04 eV for N (1%; 8 molecules; 0.02 eV in the final-state part alone) and 0.05 eV for C (1%; 10 molecules; 0.03 eV in the final-state part alone). No all-electron calculation has tested the frozen core of Ir. In tests on Al, Cu or Ru, a line moved by 0.02 eV on average and 0.07 at most with the holes twice as far apart, at the same coverage (6 holes, in PBEsol); by 0.01 eV on average and 0.02 at most with a finer k-mesh (6 holes, in PBEsol); by 0.04 eV on average and 0.14 at most with a cutoff of 600 eV and exact projectors (6 holes, in r²SCAN). At the top of a tall species the holes' distance moved one by 0.11 eV. No thicker slab of a metal was tested. No shift of a surface species from a free molecule was checked against measurements, and such a one also has the error of the face's vacuum level. The lines are for this coverage, and include the field of the species in the other cells. In three PBEsol tests outside metals, a quarter of the coverage moved a line by 0.14 to 0.37 eV, or 14 to 27% of the species' change to the vacuum level. A line also depends on its structure: bonds 0.02 Å shorter moved one molecule's Hf 4f by 0.22 eV.", "substrate": {"about": "Its own lines are of a hole in a supercell of 64 atoms of the bulk crystal, at the slab's calculated lattice. The scales' crystals have lattices of their own, so even a pure metal's line can differ a little from the one that sets its scale.", "binding_energy_eV": {"Ir 4f7/2": {"r²SCAN": 60.81, "RPBE": 60.81, "PBEsol": 60.81}}, "clean_face's_work_function_eV": {"r²SCAN": 5.56, "RPBE": 5.35, "PBEsol": 5.64}, "work_function_with_the_species_in_r²SCAN_eV": 4.2}, "lines": [{"line": "Si 2p3/2", "atom": "Si1", "which_is": "Si in C2H6Si, bonded to 2 C, and to 2 Ir of the surface", "atoms_like_it_with_itself": 1, "bond_lengths_ang": {"C": [1.88, 1.89], "surface Ir": [2.36, 2.37]}, "height_over_the_clean_face's_outermost_heavy_atom_ang": 2.0, "binding_energy_eV": {"r²SCAN": 99.16, "RPBE": 99.22, "PBEsol": 99.3}, "shifts": [{"from": "free SiMe3(NMe2)'s Si bonded to N and 3 C", "eV": {"r²SCAN": -1.13, "RPBE": -1.21, "PBEsol": -0.92}, "initial-state_part_in_r²SCAN_eV": 1.91, "final-state_part_in_r²SCAN_eV": -3.04}], "in_r²SCAN": {"bader_charge_without_and_with_the_hole_e": [2.23, 0.98], "species'_gain_of_bader_electrons_with_the_hole": 1.64, "correction_for_the_hole's_images_already_included_eV": -0.01}}, {"line": "N 1s", "atom": "N2", "which_is": "N in C2H6N, bonded to 2 C, and to 2 Ir of the surface", "atoms_like_it_with_itself": 1, "bond_lengths_ang": {"C": [1.47, 1.47], "surface Ir": [2.11, 2.15]}, "height_over_the_clean_face's_outermost_heavy_atom_ang": 1.8, "binding_energy_eV": {"r²SCAN": 398.66, "RPBE": 398.75, "PBEsol": 398.93}, "shifts": [{"from": "free SiMe3(NMe2)'s N bonded to 2 C and Si", "eV": {"r²SCAN": 0.49, "RPBE": 0.41, "PBEsol": 0.69}, "initial-state_part_in_r²SCAN_eV": 3.98, "final-state_part_in_r²SCAN_eV": -3.49}], "in_r²SCAN": {"bader_charge_without_and_with_the_hole_e": [-1.04, -1.09], "species'_gain_of_bader_electrons_with_the_hole": 0.78, "correction_for_the_hole's_images_already_included_eV": -0.01}}, {"line": "C 1s", "atom": "C3", "which_is": "C in CH3, bonded to 3 H, and to Ir of the surface", "atoms_like_it_with_itself": 1, "bond_lengths_ang": {"H": [1.09, 1.09, 1.09], "surface Ir": [2.11]}, "height_over_the_clean_face's_outermost_heavy_atom_ang": 2.2, "binding_energy_eV": {"r²SCAN": 282.83, "RPBE": 282.93, "PBEsol": 282.96}, "shifts": [{"from": "free SiMe3(NMe2)'s C bonded to 3 H and Si", "eV": {"r²SCAN": -1.28, "RPBE": -1.37, "PBEsol": -1.14}, "initial-state_part_in_r²SCAN_eV": 1.74, "final-state_part_in_r²SCAN_eV": -3.02}], "in_r²SCAN": {"bader_charge_without_and_with_the_hole_e": [-0.13, -1.09], "species'_gain_of_bader_electrons_with_the_hole": 0.76, "correction_for_the_hole's_images_already_included_eV": -0.01}}, {"line": "C 1s", "atom": "C4", "which_is": "C in C2H6N, bonded to 3 H and N", "atoms_like_it_with_itself": 2, "bond_lengths_ang": {"H": [1.09, 1.09, 1.1], "N": [1.47]}, "height_over_the_clean_face's_outermost_heavy_atom_ang": 2.7, "binding_energy_eV": {"r²SCAN": 284.91, "RPBE": 284.93, "PBEsol": 284.9}, "shifts": [{"from": "free SiMe3(NMe2)'s C bonded to 3 H and N", "eV": {"r²SCAN": -0.69, "RPBE": -0.8, "PBEsol": -0.59}, "initial-state_part_in_r²SCAN_eV": 1.99, "final-state_part_in_r²SCAN_eV": -2.68}], "in_r²SCAN": {"bader_charge_without_and_with_the_hole_e": [0.3, -0.76], "species'_gain_of_bader_electrons_with_the_hole": 0.62, "correction_for_the_hole's_images_already_included_eV": -0.03}}, {"line": "C 1s", "atom": "C5", "which_is": "C in C2H6Si, bonded to 3 H and Si", "atoms_like_it_with_itself": 2, "bond_lengths_ang": {"H": [1.09, 1.1, 1.1], "Si": [1.89]}, "height_over_the_clean_face's_outermost_heavy_atom_ang": 3.1, "binding_energy_eV": {"r²SCAN": 283.37, "RPBE": 283.44, "PBEsol": 283.43}, "shifts": [{"from": "free SiMe3(NMe2)'s C bonded to 3 H and Si", "eV": {"r²SCAN": -0.74, "RPBE": -0.86, "PBEsol": -0.67}, "initial-state_part_in_r²SCAN_eV": 1.57, "final-state_part_in_r²SCAN_eV": -2.31}], "in_r²SCAN": {"bader_charge_without_and_with_the_hole_e": [-0.68, -1.38], "species'_gain_of_bader_electrons_with_the_hole": 0.73, "correction_for_the_hole's_images_already_included_eV": -0.06}}, {"line": "Ir 4f7/2", "atom": "Ir6", "which_is": "surface Ir bonded to 9 Ir, and to N of the species", "atoms_like_it_with_itself": 2, "bond_lengths_ang": {"Ir": "2.64 to 2.77", "species N": [2.15]}, "height_over_the_clean_face's_outermost_heavy_atom_ang": 0.1, "binding_energy_eV": {"r²SCAN": 60.58, "RPBE": 60.57, "PBEsol": 60.58}, "shifts": [{"from": "the substrate's own line", "eV": {"r²SCAN": -0.23, "RPBE": -0.24, "PBEsol": -0.22}, "initial-state_part_in_r²SCAN_eV": -0.3, "final-state_part_in_r²SCAN_eV": 0.07}], "in_r²SCAN": {"bader_charge_without_and_with_the_hole_e": [0.12, -0.04], "correction_for_the_hole's_images_already_included_eV": 0.0}}, {"line": "Ir 4f7/2", "atom": "Ir7", "which_is": "surface Ir bonded to 9 Ir, and to Si of the species", "atoms_like_it_with_itself": 2, "bond_lengths_ang": {"Ir": "2.70 to 2.76", "species Si": [2.37]}, "height_over_the_clean_face's_outermost_heavy_atom_ang": 0.1, "binding_energy_eV": {"r²SCAN": 60.38, "RPBE": 60.38, "PBEsol": 60.38}, "shifts": [{"from": "the substrate's own line", "eV": {"r²SCAN": -0.43, "RPBE": -0.42, "PBEsol": -0.43}, "initial-state_part_in_r²SCAN_eV": -0.55, "final-state_part_in_r²SCAN_eV": 0.12}], "in_r²SCAN": {"bader_charge_without_and_with_the_hole_e": [-0.47, -0.58], "correction_for_the_hole's_images_already_included_eV": 0.0}}, {"line": "Ir 4f7/2", "atom": "Ir8", "which_is": "surface Ir bonded to 9 Ir, and to C of the species", "atoms_like_it_with_itself": 1, "bond_lengths_ang": {"Ir": "2.70 to 2.77", "species C": [2.11]}, "height_over_the_clean_face's_outermost_heavy_atom_ang": 0.1, "binding_energy_eV": {"r²SCAN": 60.51, "RPBE": 60.52, "PBEsol": 60.51}, "shifts": [{"from": "the substrate's own line", "eV": {"r²SCAN": -0.3, "RPBE": -0.29, "PBEsol": -0.29}, "initial-state_part_in_r²SCAN_eV": -0.41, "final-state_part_in_r²SCAN_eV": 0.11}], "in_r²SCAN": {"bader_charge_without_and_with_the_hole_e": [0.07, -0.11], "correction_for_the_hole's_images_already_included_eV": 0.0}}], "agreement_of_the_functionals": {"shifts_whose_sign_they_agree_on": 8, "shifts_whose_sign_they_disagree_on": 0, "their_mean_span": "0.15 eV, or 23% of the shifts' mean size"}, "clean_face's_top_atoms'_binding_energies_in_r²SCAN_eV": ["Ir bonded to 9 Ir, 0.0 Å deep: 60.34", "Ir bonded to 12 Ir, 2.2 Å deep: 60.96"], "structure": {"about": "In Å, with z along the outward normal. The atoms with lines are numbered, and the rest of the species and the slab's nearest atoms follow.", "cell_ang": [[10.844, 0.0, 0.0], [-5.422, 9.391, 0.0], [0.0, 0.0, 21.0]], "atoms": ["Si1 0.00 0.00 0.00", "N2 1.44 4.80 -0.23", "C3 -2.16 3.51 0.21", "C4 2.48 4.25 0.66", "C5 -1.33 -0.72 1.13", "Ir6 0.78 3.60 -1.89", "Ir7 -0.62 1.23 -1.93", "Ir8 -1.99 3.56 -1.89", "C 1.25 0.71 1.21", "H 2.13 1.14 0.72", "H 0.77 1.48 1.82", "H 1.60 -0.09 1.89", "H -1.24 3.11 0.63", "H -2.99 2.86 0.51", "H -2.35 4.51 0.59", "H -2.14 -1.22 0.60", "H -1.76 0.08 1.73", "H -0.87 -1.45 1.80", "C 0.48 5.46 0.65", "H -0.40 5.84 0.09", "H 0.95 6.32 1.13", "H 0.10 4.76 1.40", "H 3.25 3.68 0.11", "H 2.02 3.57 1.38", "H 2.99 5.07 1.18", "Ir 2.10 5.88 -1.91", "Ir -0.67 5.95 -2.06", "Ir 3.51 3.53 -2.06", "Ir 0.75 -1.15 -1.92", "Ir -2.01 -1.15 -2.01", "Ir -4.68 3.56 -2.03", "Ir 0.72 2.03 -4.15", "Ir -3.34 1.21 -2.03", "Ir -0.61 -0.33 -4.17", "Ir 2.12 1.23 -2.03", "Ir -1.97 2.01 -4.18", "Ir 2.08 4.35 -4.20", "Ir -3.35 5.94 -2.03", "Ir -3.32 4.35 -4.18", "Ir -0.62 4.34 -4.17", "Ir -4.69 -1.12 -2.03", "Ir -6.03 5.91 -2.03", "Ir -1.98 8.27 -2.03"]}, "run_times": ["the ground state of a slab in VASP, in PBEsol and then RPBE and then r²SCAN (86 atoms): 3,944 s on 16 vCPUs (AMD EPYC).", "a core hole of a slab in VASP, in PBEsol and then RPBE and then r²SCAN, 8 runs (86 atoms): 1,590 to 3,474 s each on 16 vCPUs (AMD EPYC, Intel Xeon)."]}